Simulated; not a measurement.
{"formula": "Mn2Co2Ir2AlSi", "space_group": "P-4m2", "property": "relaxed structure and formation energy", "method": {"name": "r²SCAN", "program": "dft", "known_error": "On magnetic metals in our tests, it missed measured formation enthalpies by 0.08 eV per atom and volumes by 2% on average. Its competing phases and elements may have used any of our builds. Put on one zero, their energies agreed within 0.13 meV per atom in nine of ten, but about one magnetic run in fifty ended in another state."}, "notes": ["A learned potential took the relaxation's first steps, and DFT finished it. No distortion of lower symmetry was looked for, except any that an order of spins or orbitals brings, so the crystal may be unstable against one.", "The values with spin–orbit coupling rest on a further run, with no atom moved and the spins started along c. All the others leave it out.", "The hull is built from a list of measured and predicted phases of these elements, in the same method. Most of those were relaxed by a learned potential and then loosely by DFT, which in a few left the potential's cell as it was.", "In our tests the cohesive energies of 22 transition metals missed by 0.4 eV per atom on average, and a compound carries its elements' errors in proportion.", "The states at the Fermi level are averaged over about 0.1 eV.", "A label such as Mn1 counts that element's sites, in the structure's order.", "Our list of phases has no other structure of this formula, so none was compared.", "r²SCAN puts the magnetic metals Cr, Fe and Co too low in energy beside many of their compounds, so one that has been made can seem unstable, most of all where that element is among its competing phases. In our tests, the formation energies of CoSb, Co₂P, Zr₂Co, HfCo₂, FeGe, FeSi and Cr₃Si lay about 0.1 to 0.2 eV per atom above measured ones, but those of Pt's alloys with Cr or Fe (CrPt₃, FePt, FePt₃ and Fe₃Pt) lay about as far below.", "r²SCAN can give a metal moments that are too large, or that the real one lacks, and can choose the wrong order."], "values": {"formation_energy_eV_per_atom": -0.592, "energy_above_hull_meV_per_atom": 37, "cohesive_energy_eV_per_atom": 5.39, "band_gap_eV": 0.0, "states_at_fermi_level_per_eV_per_atom": 0.33, "unenhanced_sommerfeld_coefficient_mJ_per_K2_per_mol_of_atoms": 0.78, "density_g_per_cm3": 11.06, "volume_Å3_per_atom": 12.52, "magnetic_order": "ferromagnetic", "kind_of_order_is_decided_in_this_method": true, "net_moment_μB_per_formula_unit": 9.06, "formation_energy_with_spin_orbit_eV_per_atom": -0.584, "band_gap_with_spin_orbit_eV": 0.0, "states_at_fermi_level_with_spin_orbit_per_eV_per_atom": 0.32, "dimensions_of_bonding": 3, "is_polar": false, "nearest_neighbours_Å": {"Ir–Si": 2.5, "Mn–Ir": 2.5, "Mn–Co": 2.52, "Co–Al": 2.55}, "neighbours": {"Mn1": "4 Co at 2.55 Å, 4 Ir at 2.56 Å, 4 Al at 2.92 Å and 2 Si at 2.93 Å", "Mn2": "4 Ir at 2.50 Å, 4 Co at 2.52 Å, 4 Si at 2.92 Å and 2 Al at 2.93 Å", "Co": "4 Mn (2 at 2.52 and 2 at 2.55 Å), 2 Si at 2.52 Å, 2 Al at 2.55 Å and 5 Ir (1 at 2.85 and 4 at 2.92 Å)", "Ir": "4 Mn (2 at 2.50 and 2 at 2.56 Å), 2 Si at 2.50 Å, 2 Al at 2.56 Å and 5 Co (1 at 2.85 and 4 at 2.92 Å)", "Al": "4 Co at 2.55 Å, 4 Ir at 2.56 Å and 6 Mn (4 at 2.92 and 2 at 2.93 Å)", "Si": "4 Ir at 2.50 Å, 4 Co at 2.52 Å and 6 Mn (4 at 2.92 and 2 at 2.93 Å)"}, "lowest_mixture_of_other_formulas": [{"formula": "Co2MnSi", "space_group": "Fm-3m", "share_of_atoms": 0.5, "formation_energy_eV_per_atom": -0.49, "structure_is_from": "the Materials Project"}, {"formula": "MnIr3Al2", "space_group": "P-3m1", "share_of_atoms": 0.375, "formation_energy_eV_per_atom": -0.866, "structure_is_by_analogy": true}, {"formula": "MnIr", "space_group": "P4/mmm", "share_of_atoms": 0.125, "formation_energy_eV_per_atom": -0.471, "structure_is_by_analogy": true}], "energy_above_that_mixture_meV_per_atom": 37}, "structure": {"cell": {"a": 4.133, "c": 5.864}, "sites": [["Mn", "1a", 0, 0, 0], ["Mn", "1c", 0.5, 0.5, 0.5], ["Co", "2g", 0, 0.5, 0.2555], ["Ir", "2g", 0, 0.5, 0.7413], ["Al", "1b", 0.5, 0.5, 0], ["Si", "1d", 0, 0, 0.5]], "relaxed_in": "r²SCAN", "before_relaxation": {"source": "a calculated one from the Open Quantum Materials Database", "space_group": "P-4m2", "cell": {"a": 4.148, "c": 5.867}, "sites": [["Mn", "1a", 0, 0, 0], ["Mn", "1c", 0.5, 0.5, 0.5], ["Co", "2g", 0, 0.5, 0.2549], ["Ir", "2g", 0, 0.5, 0.7413], ["Al", "1b", 0.5, 0.5, 0], ["Si", "1d", 0, 0, 0.5]]}}, "notes_on_the_results": {"notes": ["The formation energy is relative to antiferromagnetic δ-Mn (lower in r²SCAN than its usual form), ferromagnetic fcc Co (lower in r²SCAN than its usual form), fcc Ir, fcc Al and diamond Si."]}, "run_times": {"relaxation_and_ground_state": ["The learned potential PET-OMat, first guess at the structure, which DFT may not use (8 atoms): 10 s on 4 vCPUs (AMD EPYC).", "r²SCAN single point, 8 runs (spin-polarised): from 11 s (8 atoms, 288 k-points, light settings) to 33 s (8 atoms, 864 k-points) on 4 vCPUs (AMD EPYC), summing to 2.5 min.", "r²SCAN single point, 7 runs (16 atoms, spin-polarised): from 12 s (144 k-points, light settings) to 55 s (420 k-points) on 16 vCPUs (AMD EPYC), summing to 2.7 min.", "r²SCAN relaxation, 4 runs (spin-polarised): from 12 s (8 atoms, 392 k-points, 4 steps) to 75 s (16 atoms, 224 k-points, 11 steps) on 16 vCPUs (AMD EPYC), summing to 2.6 min.", "r²SCAN single point with band energies (8 atoms, 864 k-points, bands at 207 k-points, spin-polarised): 19 s on 16 vCPUs (AMD EPYC).", "r²SCAN single point with band energies (8 atoms, 864 k-points, bands at 6 k-points, spin-polarised): 32 s on 4 vCPUs (AMD EPYC).", "r²SCAN single point with density of states (8 atoms, 245 k-points, 1,960-point k-mesh for the density of states, spin-polarised): 16 s on 16 vCPUs (AMD EPYC).", "r²SCAN+SOC single point with density of states (8 atoms, 245 k-points, 1,960-point k-mesh for the density of states): 35 s on 16 vCPUs (AMD EPYC).", "Together these used 1.9 vCPU-hours."]}}